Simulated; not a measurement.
{"formula": "YGaO3", "space_group": "P6_3cm", "property": "spin–orbit splittings at the band edges", "method": {"name": "r²SCAN with spin–orbit coupling", "program": "dft", "known_error": "In our tests on 11 semiconductors with no atom heavier than tellurium, r²SCAN's split-off energies were typically 5% under the measured ones (in Carrier and Wei, arXiv:cond-mat/0403409), while its gaps are usually too narrow, and its spin splittings have had only one test against measurement (Sakano et al., arXiv:1205.3005)."}, "notes": ["The bands, and so the gap, were made self-consistent with spin–orbit coupling, with no atom moved.", "Coordinates of k are in the reciprocal axes of the conventional cell.", "The remaining notes are on the crystal's structure and ground state.", "A real form can lie above another if it is made at high pressure or temperature. DFT can also misrank two forms, as r²SCAN puts rutile above anatase, and hcp Co above bcc.", "The gap in r²SCAN is typically 20 to 30% too narrow, by our tests."], "caution": "The crystal's structure or ground state is in some doubt; see the notes after the results.", "values": {"r²SCAN_gap_without_the_coupling_eV": 3.68, "r²SCAN_gap_with_the_coupling_eV": 3.68, "valence_top_at": "near k = (0.42, 0, 0)", "conduction_bottom_at": "Γ", "valence_spin_splitting_meV": 3, "conduction_spin_splitting_meV": 0, "conduction_spin_splitting_coefficient_α_eV_Å": "under 0.05"}, "structure": {"cell": {"a": 6.052, "c": 11.623}, "sites": [["Y", "2a", 0, 0, 0], ["Y", "4b", "1/3", "2/3", 0.0408], ["Ga", "6c", 0.3343, 0, 0.2743], ["O", "2a", 0, 0, 0.2957], ["O", "4b", "1/3", "2/3", 0.2566], ["O", "6c", 0.3071, 0, 0.1124], ["O", "6c", 0.3591, 0, 0.4353]], "relaxed_in": "r²SCAN", "starting_structure": "a calculated one from the Materials Project"}, "ground_state": {"method": "r²SCAN", "program": "dft", "energy_above_hull_meV_per_atom": 38, "magnetic_order": "none"}, "notes_on_the_results": {"notes": ["Without the coupling, neither edge is a threefold level that lies clear of the other bands, so no split-off energy is given.", "Spins at the valence edge: the band's two branches lie 2.5 meV apart. The edge lies 0.100 Å⁻¹ from M, where time reversal makes them meet, and 14 meV higher than the band there. That is more than the splitting, so the edge has been moved by something else, and no Rashba coefficient describes it.", "Spins at the conduction edge: the band's two branches lie within 1 meV of each other. Near Γ they have no splitting that is linear in k, or one with a coefficient under 0.05 eV Å.", "The remaining notes are on the crystal's structure and ground state.", "Another structure of this formula, one built by analogy in space group Pnma, lies 7 meV per atom below the crystal."]}, "run_times": {"this_property": ["r²SCAN+SOC single point with band energies (30 atoms, 32 k-points, with a search for the band edges): 10 min on 16 vCPUs (AMD EPYC)."]}}